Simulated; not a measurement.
{"formula": "C6H10Cl4N2Pt", "space_group": "P2_1/c", "property": "effective masses", "method": {"name": "r²SCAN+rVV10 without spin–orbit coupling or phonons, as the bare bands' conductivity masses, averaged over each edge's carriers at 300 K", "program": "The DFT code and BoltzTraP2 26.3.1"}, "notes": ["A carrier's mass is the harmonic mean over directions.", "The distance to the next band is the least at one k-point, among the states within 0.1 eV of the edge.", "A density-of-states mass gives the effective density of states at 300 K, and can lie under the conductivity mass where a band isn't parabolic.", "Values are capped at 50 mₑ. A heavier mass is only rough, and the interpolation's noise can make it far too light.", "Coordinates of k are in the reciprocal axes of the conventional cell.", "The remaining notes are on the crystal's structure and ground state.", "In a crystal of molecules, the gap in r²SCAN+rVV10 was typically 35 to 45% narrower than by G₀W₀ in our tests."], "values": {"electron_mass_mₑ": 27, "electron_masses_by_direction_mₑ": {"along b": 13, "at 17° from [10−1]": 31, "at 20° from [101]": "over 50"}, "electron_density_of_states_mass_mₑ": 23, "effective_density_of_conduction_states_at_300_K_per_cm3": 2.8e+21, "conduction_bottom_at": "near k = (0.16, 0.36, 0.27)", "distance_to_the_next_conduction_band_eV": 0.0, "hole_mass_mₑ": 4.1, "hole_masses_by_direction_mₑ": {"at 3° from a": 2.9, "at 3° from the normal to the ab plane": 4.5, "along b": 6.6}, "hole_density_of_states_mass_mₑ": 5.2, "effective_density_of_valence_states_at_300_K_per_cm3": 3e+20, "valence_top_at": "Γ", "distance_to_the_next_valence_band_eV": 0.0}, "structure": {"cell": {"a": 5.959, "b": 8.776, "c": 11.675, "beta": 103.88}, "sites": [["N", "4e", 0.2687, 0.0354, 0.1303], ["H", "4e", 0.2085, 0.0117, 0.5278], ["H", "4e", 0.2444, 0.1307, 0.6525], ["H", "4e", 0.255, 0.6407, 0.2157], ["H", "4e", 0.4675, 0.6832, 0.1381], ["H", "4e", 0.4782, 0.1008, 0.5849], ["Pt", "2a", 0, 0, 0], ["C", "4e", 0.3303, 0.0476, 0.6085], ["C", "4e", 0.4016, 0.5932, 0.1864], ["C", "4e", 0.4183, 0.0608, 0.2101], ["Cl", "4e", 0.1427, 0.1678, 0.879], ["Cl", "4e", 0.188, 0.7984, 0.9324]], "relaxed_in": "r²SCAN+rVV10", "starting_structure": "a measured one from the Crystallography Open Database"}, "ground_state": {"method": "r²SCAN+rVV10", "program": "dft", "energy_above_hull_meV_per_atom": 264, "magnetic_order": "none"}, "notes_on_the_results": {"notes": ["The conduction band comes within 0.02 eV of its bottom at Γ too.", "Electrons, whose edge lies at a point near k = (0.16, 0.36, 0.27): 13.2 mₑ along b, 30.8 at 17° from [10−1] and 310 at 20° from [101], with a harmonic mean of 27.0. Their band comes within 0.02 eV of that edge at Γ, where the gap counts as direct. Their density-of-states mass, with all bands and valleys, is 23.1 mₑ. At the edge's own wavevector, the next band lies 0.03 eV higher. Among the states within 0.1 eV of the edge, that vertical distance falls to zero."], "on_the_method": {"known_error": "We have no test on crystals of molecules or on bands as narrow as its electrons' and holes', whose masses depend strongly on the functional, and whose real carriers often hop as small polarons."}}, "run_times": {"this_property": ["r²SCAN+rVV10 single point with band energies, 6 runs (46 atoms, 16 k-points): from 6 s (bands at 1 k-point) to 65 s (bands at 320 k-points) on 16 vCPUs (Intel Xeon), summing to 3.6 min.", "BoltzTraP2, band interpolation and Boltzmann transport (46 atoms, 10 bands, 489 irreducible k-points): 4 s on 4 vCPUs (AMD EPYC).", "Together these used 59 vCPU-minutes."]}}